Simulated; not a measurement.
{"series": "Ions by the loss of Et from GeEtX2, in the gas", "what_changes": "the ligand X", "about": "These values are gathered from the members' own records, and the series may have further members that aren't given here. A pair of members is compared in the methods that have both. The methods disagree on it if two put it in opposite orders, each by more than any stated margin, and it's otherwise too close to tell if one is within that margin. Signs are counted likewise. A percentage is null where the mean size is within the margin. Agreement between methods doesn't show that they're right.", "quantities": [{"quantity": "the threshold at 0 K of dissociative attachment, with the electron on what is lost, in eV", "methods_and_checks": ["A threshold is the least energy that an electron has to bring for the parts at rest, with no barrier or resonance calculated, and a negative one means that the step gives out energy. Single points in PySCF, in a triple-zeta basis with diffuse functions (quadruple zeta for CCSD(T)), on ωB97X-D3(BJ) structures, with a shared spin–orbit shift and, unless the value is vertical, zero-point energy. A member may never have been made. Each ion has the lowest form that any start reached. Other isomers weren't searched for, and may lie lower. Thresholds of attachment aren't checked against measurements."], "members": [{"member": "e⁻ + GeH2Et → GeH2 + C2H5⁻ (X = H)", "ωB97M-V": 2.17, "PBE0-D3(BJ)": 2.44, "r²SCAN-D4": 2.45, "B2GP-PLYP-D3(BJ)": 2.36, "CCSD(T)": 2.23}, {"member": "e⁻ + GeMe2Et → GeMe2 + C2H5⁻ (X = Me)", "note": "GeMe2 keeps 1 imaginary mode, of up to 65i cm⁻¹, which pushing the atoms that way didn't remove.", "ωB97M-V": 2.08, "PBE0-D3(BJ)": 2.32, "r²SCAN-D4": 2.31, "B2GP-PLYP-D3(BJ)": 2.24, "CCSD(T)": 2.15}, {"member": "e⁻ + GeEtCl2 → GeCl2 + C2H5⁻ (X = Cl)", "ωB97M-V": 1.36, "PBE0-D3(BJ)": 1.59, "r²SCAN-D4": 1.56, "B2GP-PLYP-D3(BJ)": 1.51, "CCSD(T)": 1.41}], "agreement": {"margin": 0.05, "all methods": {"on_each_member's_sign": {"agree": 3, "disagree": 0}, "on_each_pair's_order": {"agree": 3, "disagree": 0}}, "PBE0-D3(BJ) against ωB97M-V": {"on_each_member's_sign": {"agree": 3, "disagree": 0}, "on_each_pair's_order": {"agree": 3, "disagree": 0}, "mean_difference": 0.247, "mean_absolute_difference_as_percent_of_the_mean_size": 13.2, "mean_absolute_difference_in_changes_between_members_as_percent_of_their_mean_size": 4.9}, "r²SCAN-D4 against ωB97M-V": {"on_each_member's_sign": {"agree": 3, "disagree": 0}, "on_each_pair's_order": {"agree": 3, "disagree": 0}, "mean_difference": 0.237, "mean_absolute_difference_as_percent_of_the_mean_size": 12.7, "mean_absolute_difference_in_changes_between_members_as_percent_of_their_mean_size": 9.9}, "B2GP-PLYP-D3(BJ) against ωB97M-V": {"on_each_member's_sign": {"agree": 3, "disagree": 0}, "on_each_pair's_order": {"agree": 3, "disagree": 0}, "mean_difference": 0.167, "mean_absolute_difference_as_percent_of_the_mean_size": 8.9, "mean_absolute_difference_in_changes_between_members_as_percent_of_their_mean_size": 4.9}, "CCSD(T) against ωB97M-V": {"on_each_member's_sign": {"agree": 3, "disagree": 0}, "on_each_pair's_order": {"agree": 3, "disagree": 0}, "mean_difference": 0.06, "mean_absolute_difference_as_percent_of_the_mean_size": 3.2, "mean_absolute_difference_in_changes_between_members_as_percent_of_their_mean_size": 2.5}}}, {"quantity": "the threshold at 0 K of dissociative ionisation, in eV", "methods_and_checks": ["A threshold is the least energy that an electron has to bring for the parts at rest, with no barrier or resonance calculated, and a negative one means that the step gives out energy. Single points in PySCF, in a triple-zeta basis with diffuse functions (quadruple zeta for CCSD(T)), on ωB97X-D3(BJ) structures, with a shared spin–orbit shift and, unless the value is vertical, zero-point energy. A member may never have been made. Each ion has the lowest form that any start reached. Other isomers weren't searched for, and may lie lower. The check that follows covers only the members that are marked as within it. On 16 measured thresholds of dissociative ionisation (of halomethanes, three hydrides and three carbonyls), ωB97M-V is off by a mean of 0.25 eV (2.1%), which passes the limit of 3% that was set beforehand, as do its trends."], "members": [{"member": "e⁻ + GeH2Et → GeH2⁺ (as loosely held pieces) + C2H5 + 2 e⁻ (X = H)", "note": "GeH2⁺ has 2 stretched or broken Ge–H bonds (2.19 Å) and 1 new H–H contact at a bonding distance (0.77 Å). Without the long bonds, its pieces are Ge (Hirshfeld charge +0.82) and H2 (Hirshfeld charge +0.18). So this value isn't comparable with an intact ion's.", "ωB97M-V": 10.67, "PBE0-D3(BJ)": 10.85, "r²SCAN-D4": 10.91, "B2GP-PLYP-D3(BJ)": 10.77, "CCSD(T)": 10.9}, {"member": "e⁻ + GeMe2Et → GeMe2⁺ + C2H5 + 2 e⁻ (X = Me)", "ωB97M-V": 9.67, "PBE0-D3(BJ)": 9.67, "r²SCAN-D4": 9.59, "B2GP-PLYP-D3(BJ)": 9.71, "CCSD(T)": 9.88}, {"member": "e⁻ + GeEtCl2 → GeCl2⁺ + C2H5 + 2 e⁻ (X = Cl)", "ωB97M-V": 11.24, "PBE0-D3(BJ)": 11.22, "r²SCAN-D4": 11.12, "B2GP-PLYP-D3(BJ)": 11.26, "CCSD(T)": 11.34}], "agreement": {"margin": 0.05, "all methods": {"on_each_member's_sign": {"agree": 3, "disagree": 0}, "on_each_pair's_order": {"agree": 3, "disagree": 0}}, "PBE0-D3(BJ) against ωB97M-V": {"on_each_member's_sign": {"agree": 3, "disagree": 0}, "on_each_pair's_order": {"agree": 3, "disagree": 0}, "mean_difference": 0.0533, "mean_absolute_difference_as_percent_of_the_mean_size": 0.6, "mean_absolute_difference_in_changes_between_members_as_percent_of_their_mean_size": 12.7}, "r²SCAN-D4 against ωB97M-V": {"on_each_member's_sign": {"agree": 3, "disagree": 0}, "on_each_pair's_order": {"agree": 3, "disagree": 0}, "mean_difference": 0.0133, "mean_absolute_difference_as_percent_of_the_mean_size": 1.4, "mean_absolute_difference_in_changes_between_members_as_percent_of_their_mean_size": 22.9}, "B2GP-PLYP-D3(BJ) against ωB97M-V": {"on_each_member's_sign": {"agree": 3, "disagree": 0}, "on_each_pair's_order": {"agree": 3, "disagree": 0}, "mean_difference": 0.0533, "mean_absolute_difference_as_percent_of_the_mean_size": 0.5, "mean_absolute_difference_in_changes_between_members_as_percent_of_their_mean_size": 5.1}, "CCSD(T) against ωB97M-V": {"on_each_member's_sign": {"agree": 3, "disagree": 0}, "on_each_pair's_order": {"agree": 3, "disagree": 0}, "mean_difference": 0.18, "mean_absolute_difference_as_percent_of_the_mean_size": 1.7, "mean_absolute_difference_in_changes_between_members_as_percent_of_their_mean_size": 8.3}}}, {"quantity": "the threshold at 0 K of dissociative attachment, with the electron on what remains, in eV", "methods_and_checks": ["A threshold is the least energy that an electron has to bring for the parts at rest, with no barrier or resonance calculated, and a negative one means that the step gives out energy. Single points in PySCF, in a triple-zeta basis with diffuse functions (quadruple zeta for CCSD(T)), on ωB97X-D3(BJ) structures, with a shared spin–orbit shift and, unless the value is vertical, zero-point energy. A member may never have been made. Each ion has the lowest form that any start reached. Other isomers weren't searched for, and may lie lower. Thresholds of attachment aren't checked against measurements."], "members": [{"member": "e⁻ + GeH2Et → GeH2⁻ + C2H5 (X = H)", "ωB97M-V": 0.92, "PBE0-D3(BJ)": 0.89, "r²SCAN-D4": 0.71, "B2GP-PLYP-D3(BJ)": 1.0, "CCSD(T)": 0.95}, {"member": "e⁻ + GeMe2Et → GeMe2⁻ + C2H5 (X = Me)", "ωB97M-V": 1.37, "PBE0-D3(BJ)": 1.36, "r²SCAN-D4": 1.18, "B2GP-PLYP-D3(BJ)": 1.41, "CCSD(T)": 1.38}, {"member": "e⁻ + GeEtCl2 → GeCl2⁻ + C2H5 (X = Cl)", "ωB97M-V": -0.31, "PBE0-D3(BJ)": -0.28, "r²SCAN-D4": -0.4, "B2GP-PLYP-D3(BJ)": -0.25, "CCSD(T)": -0.25}], "agreement": {"margin": 0.05, "all methods": {"on_each_member's_sign": {"agree": 3, "disagree": 0}, "on_each_pair's_order": {"agree": 3, "disagree": 0}}, "PBE0-D3(BJ) against ωB97M-V": {"on_each_member's_sign": {"agree": 3, "disagree": 0}, "on_each_pair's_order": {"agree": 3, "disagree": 0}, "mean_difference": -0.00333, "mean_absolute_difference_as_percent_of_the_mean_size": 2.7, "mean_absolute_difference_in_changes_between_members_as_percent_of_their_mean_size": 3.6}, "r²SCAN-D4 against ωB97M-V": {"on_each_member's_sign": {"agree": 3, "disagree": 0}, "on_each_pair's_order": {"agree": 3, "disagree": 0}, "mean_difference": -0.163, "mean_absolute_difference_as_percent_of_the_mean_size": 18.8, "mean_absolute_difference_in_changes_between_members_as_percent_of_their_mean_size": 7.1}, "B2GP-PLYP-D3(BJ) against ωB97M-V": {"on_each_member's_sign": {"agree": 3, "disagree": 0}, "on_each_pair's_order": {"agree": 3, "disagree": 0}, "mean_difference": 0.06, "mean_absolute_difference_as_percent_of_the_mean_size": 6.9, "mean_absolute_difference_in_changes_between_members_as_percent_of_their_mean_size": 2.4}, "CCSD(T) against ωB97M-V": {"on_each_member's_sign": {"agree": 3, "disagree": 0}, "on_each_pair's_order": {"agree": 3, "disagree": 0}, "mean_difference": 0.0333, "mean_absolute_difference_as_percent_of_the_mean_size": 3.8, "mean_absolute_difference_in_changes_between_members_as_percent_of_their_mean_size": 3.0}}}]}